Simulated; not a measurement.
{"formula": "C4H9N", "space_group": "P2_1/c", "property": "effective masses", "method": {"name": "r²SCAN+rVV10 without spin–orbit coupling or phonons, as the bare bands' conductivity masses, averaged over each edge's carriers at 300 K", "program": "The DFT code and BoltzTraP2 26.3.1"}, "notes": ["A carrier's mass is the harmonic mean over directions.", "The distance to the next band is the least at one k-point, among the states within 0.1 eV of the edge.", "The remaining notes are on the crystal's structure and ground state.", "In a crystal of molecules, the gap in r²SCAN+rVV10 was typically 35 to 45% narrower than by G₀W₀ in our tests."], "caution": "Some of these results are doubtful; see the notes after them.", "values": {"electron_mass_mₑ": 1.2, "electron_masses_by_direction_mₑ": {"at 8° from the normal to the ab plane": 0.96, "at 8° from a": 1.1, "along b": 2.0}, "electron_density_of_states_mass_mₑ": 1.3, "effective_density_of_conduction_states_at_300_K_per_cm3": 3.5e+19, "conduction_bottom_at": "Γ", "distance_to_the_next_conduction_band_eV": 0.71, "hole_mass_mₑ": 3.4, "hole_masses_by_direction_mₑ": {"at 19° from the normal to the bc plane": 2.1, "along b": 2.7, "at 19° from c": 27}, "hole_density_of_states_mass_mₑ": 5.1, "effective_density_of_valence_states_at_300_K_per_cm3": 2.9e+20, "valence_top_at": "Γ", "distance_to_the_next_valence_band_eV": 0.0}, "structure": {"cell": {"a": 8.429, "b": 5.148, "c": 10.277, "beta": 111.3}, "sites": [["C", "4e", 0.1484, 0.1973, 0.1984], ["C", "4e", 0.1731, 0.2383, 0.5601], ["C", "4e", 0.2693, 0.5336, 0.759], ["C", "4e", 0.3068, 0.0627, 0.0532], ["H", "4e", 0.0165, 0.1502, 0.1832], ["H", "4e", 0.0547, 0.251, 0.4694], ["H", "4e", 0.1857, 0.1379, 0.7698], ["H", "4e", 0.2001, 0.7175, 0.7285], ["H", "4e", 0.2217, 0.0407, 0.563], ["H", "4e", 0.2434, 0.6065, 0.4914], ["H", "4e", 0.3276, 0.5309, 0.8729], ["H", "4e", 0.3944, 0.1407, 0.0066], ["H", "4e", 0.4803, 0.13, 0.2454], ["N", "4e", 0.4009, 0.5214, 0.6971]], "relaxed_in": "r²SCAN+rVV10", "starting_structure": "a measured one from the Crystallography Open Database"}, "ground_state": {"method": "r²SCAN+rVV10", "program": "dft", "energy_above_hull_meV_per_atom": 102, "magnetic_order": "none"}, "notes_on_the_results": {"notes": ["The remaining notes are on the crystal's structure and ground state.", "Its volume ends 8% smaller than in the measured structure from which it began. The calculation leaves out thermal and zero-point expansion."], "on_the_method": {"known_error": "We have no test on crystals of molecules or on bands as narrow as its holes', whose masses depend strongly on the functional, and whose real carriers often hop as small polarons."}}, "run_times": {"this_property": ["r²SCAN+rVV10 single point with band energies, 6 runs (56 atoms, 32 k-points): from 9 s (bands at 42 k-points) to 29 s (bands at 320 k-points) on 16 vCPUs (AMD EPYC), summing to 1.8 min.", "BoltzTraP2, band interpolation and Boltzmann transport (56 atoms, 4 bands, 551 irreducible k-points): 21 s on 4 vCPUs (AMD EPYC).", "Together these used 30 vCPU-minutes."]}}